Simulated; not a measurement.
{"fragment": "CH3OH", "formula": "CH4O", "face": "NiSi(010)", "about": "Part of a network of reactions for the thermal atomic layer deposition of NiSi on itself. The slab was cut from the crystal at rev-vdW-DF2's lattice (a = 5.156, b = 3.364, c = 5.600 Å), and is 6.7 Å thick, with its lowest 40% of atoms held and Ni and Si outermost. In rev-vdW-DF2 its surface energy is 16% above that of the lowest face that was tried, (111), at chemical potentials midway between those of the film's equilibria with its two neighbouring solids. In rev-vdW-DF2's tests of this slab with Cl, CO and an adatom, a finer k-mesh than the energies' moved an energy of adsorption by up to 0.01 eV (0.9%), a wider cell (where the site was the same) by 0.05 eV (3.9%), and more held layers by 0.03 eV (2.3%), where the percentages are of those energies' mean size. Large adsorbates in the wide cell also shift the top atoms sideways, by up to 0.5 Å, which those tests don't cover. ", "method": "Plane-wave PAW DFT. rev-vdW-DF2 made the structures and vibrations, from starts that learned potentials proposed, and r²SCAN+rVV10, optB88-vdW and RPBE are single points on those structures. optB88-vdW is close kin to rev-vdW-DF2, so their agreement shows little, and RPBE has no dispersion, so it binds large fragments too weakly. A star marks what is adsorbed. Each fragment is alone in its cell on a clean face, where a film that grows is crowded and rough. Energies are electronic, with no zero-point energy unless they say so. The slab is Ni40Si40, with its lowest 32 atoms held, in a cell of 1.16 nm² by 22.5 Å, with a dipole correction. Its k-mesh is 2×2 shifted for structures and 3×3 shifted for energies, which are extrapolated from a Gaussian smearing of 0.2 eV. Each energy had a search for lower electronic states. rev-vdW-DF2's also tested for a magnet, and the other methods have spin only where it found one. Free molecules and solids were relaxed in rev-vdW-DF2 too, in cells and meshes of their own, and each method has one cutoff for them and the slab. Atoms count as bonded within 1.22 times the sum of their covalent radii plus 0.1 Å, and hollows of different stacking aren't told apart. Wavenumbers are with the slab held still, so by the reduced mass the stretch of a bond to one of its atoms is too low, by up to about half where that atom is much the lighter.", "search": "The learned potential PET-MAD relaxed 40 starts, which were made by docking it at random sites. It then tried 16 changes to the lowest. Another learned potential relaxed 96 more starts. DFT relaxed 5 of the proposed structures.", "known_errors": ["Against 9 binding energies of H, O and small molecules on Ru, Rh and Ir, derived from measurements, the mean absolute error was 0.33 eV (29% of the mean size) in rev-vdW-DF2, 0.49 (43%) in r²SCAN+rVV10, 0.33 (29%) in optB88-vdW and 0.29 (25%) in RPBE. In rev-vdW-DF2, all of them were too strong. RPBE's error is mostly that of NH₃ and two alkanes, which it binds too weakly or not at all. In rev-vdW-DF2, 7 differences between them of over 0.2 eV (0.61 on average) were 25% off, and 100% had the right sign. So rev-vdW-DF2 missed our pass mark (0.2 eV and 25%, with differences under 50% off and 85% right in sign). Trends between faces are barely tested. No measured case had a halogen, a precursor or a large ligand, or was on Mo or a compound.", "A random 75 early fragments were searched again, about three times as hard and from another seed. In rev-vdW-DF2 that found a state over 0.1 eV lower (3% of a mean formation energy) in 6 of them, by at most 0.8 eV. The larger ones among them had had about 50 to 65 starts on PET-MAD, where later ones have 112."], "adsorption_energy_eV": {"reaction": "CH3OH(g) → CH3OH*", "rev-vdW-DF2": -0.86, "r²SCAN+rVV10": -1.05, "optB88-vdW": -0.86, "RPBE": -0.22, "range": "0.83 eV, 111% of their mean size (0.19 eV without RPBE)", "signs": "agree"}, "formation_energy_eV": {"reaction": "CH4(g) + H2O(g) → CH3OH* + H2(g)", "rev-vdW-DF2": 0.31, "r²SCAN+rVV10": 0.22, "optB88-vdW": 0.29, "RPBE": 1.07, "range": "0.85 eV, 180% of their mean size (0.09 eV without RPBE)", "signs": "agree"}, "desorption": {"about": "Whole, by detailed balance with an ideal gas, assuming that every collision sticks with no barrier, on 15 sites a nm². It may react sooner. The adsorbate's atoms vibrate harmonically on a rigid slab, with imaginary modes and those under 50 cm⁻¹ raised to that, which understates the entropy of what is loosely bound.", "°C": [200, 300, 400], "rev-vdW-DF2_zero_point_change_on_adsorbing_eV": 0.02, "free_energy_of_adsorption_at_10_Pa_eV": {"rev-vdW-DF2": [0.32, 0.56, 0.8], "r²SCAN+rVV10": [0.13, 0.37, 0.6], "optB88-vdW": [0.33, 0.57, 0.8]}, "log10_rate_constant_per_s": {"rev-vdW-DF2": [7.6, 9.0, 10.0], "r²SCAN+rVV10": [5.5, 7.3, 8.6], "optB88-vdW": [7.6, 9.1, 10.1], "range": [2.1, 1.8, 1.5]}, "unbound_at_this_structure_or_too_weakly_bound_for_a_rate_in": ["RPBE"]}, "in_rev-vdW-DF2": {"bonded": "O to 1 Si", "bonds_to_the_slab_Å": {"O5–Si(s)": [1.89]}, "own_bonds_Å": {"C1–H2": 1.1, "C1–H3": 1.1, "C1–H4": 1.09, "C1–O5": 1.46, "O5–H6": 1.02}, "bader_charge_e": -0.15, "bader_charges_e": {"C1": 0.4, "H2": 0.05, "H3": 0.05, "H4": 0.06, "O5": -1.24, "H6": 0.53}, "work_function_eV": {"clean": 5.01, "with_it": 4.25}, "largest_move_of_a_slab_atom_Å": 0.14, "wavenumbers_cm-1": "47 80 112 167 210 335 628 918 1072 1130 1271 1403 1429 1436 2777 2963 3053 3074", "poses_and_their_eV_above_it_on_the_structures_mesh": [["O to 1 Si", 0.0], ["O to 1 Ni", 0.31]], "structure_Å": "C1 0.00 0.00 2.78; H2 0.42 -1.01 2.65; H3 -0.66 0.06 3.65; H4 0.81 0.74 2.84; O5 -0.80 0.36 1.60; H6 -1.56 -0.29 1.44; Si(s) 0.03 0.66 -0.07"}, "run_times": ["a search for a fragment's poses with the learned potential PET-MAD (86 atoms): 411 s on 16 vCPUs (Intel Xeon).", "relaxations with a learned potential, and not DFT (86 atoms): 13 s on one shared H100.", "rev-vdW-DF2 relaxation of a slab, 6 runs (80 to 86 atoms): 40 to 366 s each on 16 vCPUs (AMD EPYC, Intel Xeon).", "rev-vdW-DF2 single point on a slab, with a search for lower electronic states, 3 runs (80 to 86 atoms): 25 to 288 s each on 16 vCPUs (AMD EPYC, Intel Xeon).", "r²SCAN+rVV10 single point on a slab, with a search for lower electronic states, 2 runs (80 to 86 atoms): 243 to 634 s each on 16 vCPUs (Intel Xeon).", "optB88-vdW single point on a slab, with a search for lower electronic states, 2 runs (80 to 86 atoms): 48 to 96 s each on 16 vCPUs (Intel Xeon).", "RPBE single point on a slab, with a search for lower electronic states, 2 runs (80 to 86 atoms): 28 to 32 s each on 16 vCPUs (AMD EPYC).", "rev-vdW-DF2 force constants of an adsorbate by finite differences in the DFT code (86 atoms): 1,530 s on 16 vCPUs (Intel Xeon)."]}